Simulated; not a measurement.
{"formula": "Ta2Ru5Rh", "space_group": "Pbam", "property": "orbital make-up of the electronic states", "method": {"name": "r²SCAN, with Löwdin's projections of the states", "program": "our DFT code", "known_error": "In our tests on 61 crystals, our DFT code and VASP agreed within 0.05 eV on a centre and 1 point on a share nine times in ten, but another choice of orbitals often changes a share by 10 to 60% of itself, and typically moves a centre by 0.1 eV, or by 0.3 for an early metal's d and 0.7 for a metal's p."}, "notes": ["Our DFT code projects the states on free atoms' orbitals, made orthogonal by Löwdin's method, and our own script averages over energy, so counts and shares are approximate.", "A shell's centre is the mean energy of the middle 80% of its filled states, over all its element's atoms, and its marks are the means around their 10% and 90% points. Its count includes its share of the bonds, so a formally empty shell has one too.", "Energies are from the Fermi level, and states are counted down to −12 eV, or −17 for Ta 5d. A shell may have gaps between its marks, so its centre is a mean and needn't be a level. Weight in a distant band can pull a mark far out, and the centre too.", "Densities of states are of both spins, and are converged to about 5%, except beside narrow peaks and in dips. Those at the Fermi level are averaged over about 0.1 eV, so beside a steep edge they take in its tail.", "The rest of the states lies in shells that aren't named, such as most elements' outer s, or in no orbital, as between the atoms. Most metals' empty p shells aren't projected on, so their neighbours' counts and shares take in part of that weight.", "These states are calculated without spin–orbit coupling, which would split Ta 5d."], "values": {"filled_shells": {"Ta 5d": {"electrons_per_atom": 3.8, "centre_eV": -2.92, "lower_mark_eV": -5.2, "upper_mark_eV": -0.7}, "Ru 4d": {"electrons_per_atom": 7.2, "centre_eV": -2.65, "lower_mark_eV": -5.0, "upper_mark_eV": -0.6}, "Rh 4d": {"electrons_per_atom": 8.2, "centre_eV": -3.06, "lower_mark_eV": -5.1, "upper_mark_eV": -0.9}}, "states_at_the_fermi_level_per_eV_per_atom": 0.99, "mean_states_per_eV_per_atom_in_ranges_from_the_fermi_level": {"−1.5 to 0 eV": 1.22, "−0.3 to 0 eV": 1.05, "0 to 0.3 eV": 0.94, "0 to 1.5 eV": 0.59}, "shares_at_the_fermi_level_percent": {"Ru 4d": 68, "Ta 5d": 13, "Rh 4d": 8, "the rest": 12}, "states_at_the_fermi_level_per_eV_per_atom_of_its_element": {"Ta 5d": 0.51, "Ru 4d": 1.08, "Rh 4d": 0.62}}, "structure": {"cell": {"a": 5.473, "b": 10.948, "c": 3.869}, "sites": [["Ta", "4g", 0.2487, 0.374, 0], ["Ru", "2b", 0, 0, 0.5], ["Ru", "4g", 0.2468, 0.1254, 0], ["Ru", "4h", 0.004, 0.7493, 0.5], ["Rh", "2d", 0, 0.5, 0.5]], "relaxed_in": "r²SCAN", "starting_structure": "a calculated one from the Alexandria database"}, "ground_state": {"method": "r²SCAN", "program": "our DFT code", "energy_above_hull_meV_per_atom": 54, "magnetic_order": "none"}, "notes_on_the_results": {"notes": ["Within 1.5 eV of the Fermi level the density of states, per eV and atom and averaged over about 0.1 eV, is highest (1.72) at the lower end of that range. Within 1.5 eV of the Fermi level it is lowest (0.36) at +0.95 eV."]}, "run_times": {"this_property": ["Our DFT code, r²SCAN single point with density of states (16 atoms, 252 k-points, 1,224-point k-mesh for the density of states): 82 s on 16 vCPUs (Intel Xeon)."]}}